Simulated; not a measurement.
{"formula": "SeO2", "space_group": "P2_12_12_1", "property": "Seebeck coefficient against doping and temperature", "of": {"carriers": "electrons"}, "method": {"name": "Boltzmann equation at a constant relaxation time, on r²SCAN's bands with spin–orbit coupling and without rVV10", "program": "The DFT code and BoltzTraP2 26.3.1", "known_error": "In our only tests with gaps over 1 eV in r²SCAN, on three oxides and TiCoSb, whose gaps reach 2.2 eV, it fell short of all 14 measured coefficients, typically by a third. Our checks add no k-points between the lines that a note describes, so a value can occasionally be off by several times what they show, above all where many bands cross near an edge, as in a supercell."}, "notes": ["Each mass is that of one parabolic band with as many electrons and the same conductivity or Seebeck coefficient.", "The values without an axis are for grains of all orientations side by side.", "While one sign of carrier conducts, the coefficient depends on how the relaxation time changes with energy, and not on its length. The second set of values has scattering in proportion to the density of states, which in doped crystals missed measurements by more, nearly always falling short, and sometimes had the wrong sign.", "Doping only moves the Fermi level in the static crystal's bands, which is crude at 10²¹ per cm³. Phonon drag and polarons are left out, and whether the crystal can be so doped or so heated isn't calculated.", "The remaining notes are on the crystal's structure and ground state.", "The gap in r²SCAN+rVV10 is typically 20 to 30% too narrow, by our tests."], "caution": "Some of these results are doubtful; see the notes after them.", "structure": {"cell": {"a": 4.285, "b": 4.993, "c": 8.026}, "sites": [["Se", "4a", 0.1718, 0.0676, 0.4024], ["O", "4a", 0.1959, 0.1971, 0.2174], ["O", "4a", 0.2203, 0.6386, 0.0334]], "relaxed_in": "r²SCAN+rVV10", "starting_structure": "a calculated one from the Alexandria database"}, "values": {"net_doping_per_cm3": [1e+18, 1e+19, 1e+20, 1e+21], "seebeck_coefficient_microvolt_per_K": {"300 K": [-663, -465, -274, -114], "600 K": [-761, -562, -365, -178], "900 K": [-804, -606, -408, -213]}, "seebeck_coefficient_with_scattering_by_density_of_states_microvolt_per_K": {"300 K": [-581, -384, -200, -77], "600 K": [-696, -498, -304, -132], "900 K": [-753, -555, -358, -171]}, "seebeck_coefficient_by_axis_microvolt_per_K": {"a": {"300 K": [-662, -465, -272, -104], "600 K": [-744, -546, -348, -157], "900 K": [-782, -583, -385, -189]}, "b": {"300 K": [-649, -452, -264, -112], "600 K": [-759, -561, -365, -181], "900 K": [-809, -610, -413, -220]}, "c": {"300 K": [-674, -476, -285, -134], "600 K": [-788, -590, -394, -206], "900 K": [-831, -632, -434, -237]}}, "conductivity_over_relaxation_time_1e18_per_ohm_m_s": {"300 K": [0.016, 0.16, 1.6, 15], "600 K": [0.015, 0.15, 1.5, 14], "900 K": [0.014, 0.14, 1.4, 13]}, "conductivity_over_relaxation_time_by_axis_1e18_per_ohm_m_s": {"a": {"300 K": [0.025, 0.25, 2.5, 24], "600 K": [0.023, 0.23, 2.2, 21], "900 K": [0.019, 0.19, 1.9, 17]}, "b": {"300 K": [0.0096, 0.095, 0.93, 8.6], "600 K": [0.0086, 0.086, 0.85, 8.2], "900 K": [0.008, 0.08, 0.8, 7.8]}, "c": {"300 K": [0.012, 0.12, 1.2, 13], "600 K": [0.014, 0.14, 1.4, 14], "900 K": [0.014, 0.14, 1.4, 15]}}, "fermi_level_above_the_conduction_band_bottom_eV": {"300 K": [-0.12, -0.06, 0.0, 0.1], "600 K": [-0.32, -0.2, -0.07, 0.07], "900 K": [-0.53, -0.35, -0.17, 0.03]}, "conductivity_mass_in_electron_masses": {"300 K": [1.8, 1.8, 1.8, 1.8], "600 K": [1.9, 1.9, 1.9, 1.9], "900 K": [2.0, 2.0, 2.1, 2.1]}, "seebeck_mass_in_electron_masses": {"300 K": [3.7, 3.7, 3.8, 4.2], "600 K": [4.0, 4.0, 4.0, 3.9], "900 K": [3.7, 3.7, 3.7, 3.6]}, "highest_power_factor_over_relaxation_time_1e10_W_per_m_K2_s": {"300 K": 20, "600 K": 46, "900 K": 60}, "doping_at_that_power_factor_per_cm3": {"300 K": 9e+20, "600 K": 1e+21, "900 K": 1e+21}, "seebeck_coefficient_at_that_power_factor_microvolt_per_K": {"300 K": -124, "600 K": -178, "900 K": -213}, "gap_of_these_bands_eV": 3.77}, "ground_state": {"method": "r²SCAN+rVV10", "program": "dft", "energy_above_hull_meV_per_atom": 20, "magnetic_order": "none"}, "notes_on_the_results": {"notes": ["The bands have a gap of 3.77 eV, against a gap of 3.82 eV without spin–orbit coupling.", "Within 0.3 eV of their bottom, the conduction bands have minima at a point near k = (0, 0.28, 0) (2 valleys, in one spin–orbit branch), at a point near k = (0.33, 0.4, 0) (4 valleys, in one spin–orbit branch, 0.07 eV higher), at the zone-boundary point k = (0, 0, 0.5) (one valley, in one spin–orbit branch, 0.08 eV higher), at a point near k = (0.35, 0.5, 0) (2 valleys, in one spin–orbit branch, 0.10 eV higher) and further off at other points. Here k is in the reciprocal axes of the conventional cell. Valleys with a barrier of under 15 meV between them count as one. Where the coupling parts the spins, a valley that is named for a point may lie beside it. Where two bands cross, the interpolation can make the crossing look like a valley.", "The sums count the calculated bands' states within 1.2 eV of the band edges, with BoltzTraP2's limit on the Fermi function's argument (fd._FD_XMAX) set to 60. For the second set, our script finds the mean squared velocity at each energy in bins of 0.005 meV, on up to eight randomly shifted k-meshes.", "BoltzTraP2 interpolated the bands from 720 k-points that symmetry leaves distinct, and misses further points near the edges by about 1 meV. The crystal's lattice planes lie up to 8.0 Å apart, so each k-point near a band edge was put on a line of 16 across the zone, at right angles to those planes. As a check, the sums were repeated with lines of half as many, and with a Fourier series that is smoother from one line to the next, each time with other random shifts. That changes the given tables of Seebeck coefficients and conductivities by 2% or less, with a coefficient's size taken as at least 86 μV/K and at most 500.", "The highest power factor is sought among the dopings of 10¹⁷ to 10²¹ per cm³ that give the coefficient the carriers' own sign, and leave the Fermi level within 0.5 eV of the gap. At 600 and 900 K it is still rising at one of those limits.", "The remaining notes are on the crystal's structure and ground state.", "The crystal lies 20 meV per atom above another structure of this formula, a measured one (COD 9008418) in space group P4_2/mbc."]}, "run_times": {"this_property": ["r²SCAN single point, 2 runs (12 atoms): 10 s (72 k-points) and 19 s (224 k-points) on 4 vCPUs (AMD EPYC).", "r²SCAN single point with band energies, 4 runs (12 atoms, 72 k-points): from 9 s (bands at 10 k-points) to 33 s (bands at 89 k-points) on 4 vCPUs (AMD EPYC), summing to 75 s.", "r²SCAN+SOC single point with band energies, 3 runs (12 atoms, 72 k-points): from 13 s (bands at 21 k-points) to 2.0 min (bands at 219 k-points) on 16 vCPUs, summing to 2.5 min.", "r²SCAN+SOC single point with band energies, 2 runs (12 atoms, 72 k-points, bands at 235 k-points): 63 to 64 s each on 16 vCPUs (Intel Xeon).", "BoltzTraP2, band interpolation and Boltzmann transport, 3 runs (12 atoms, 24 bands): from 31 s to 55 s (both of those: 720 irreducible k-points) on 4 vCPUs, summing to 2.0 min.", "BoltzTraP2, band interpolation and search for valleys (12 atoms, 24 bands, 256 irreducible k-points): 4 s on 4 vCPUs (AMD EPYC).", "Together these used 89 vCPU-minutes."]}}